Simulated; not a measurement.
{"formula": "Y3SbO7", "space_group": "Cmcm", "property": "phonon spectrum", "method": {"name": "harmonic phonons by finite displacements in r²SCAN", "program": "The DFT code for the forces and phonopy 4.13 for the interpolation, with our own scripts for the force constants and sums", "known_error": "In our tests of r²SCAN on insulators without moments, the highest optical frequency at Γ, without any longitudinal shift, was typically 1.3% from the measured one (91 crystals) and the entropy at 298 K 1.2% (62), with nine in ten within about 6 and 4%, but one soft polar mode was 30% too low."}, "notes": ["The force constants are from frozen waves at 6 distinct wavevectors, on a superlattice that is at least 12 Å across.", "The LO–TO splitting is from Born charges and ε∞ found by perturbation theory with r²SCAN.", "The sums over the modes are given whether or not the crystal survives to each temperature, and leave out anharmonicity and thermal expansion.", "An instability between the calculated wavevectors could be missed, as could a weak one to a uniform strain.", "The Debye temperature is that of a Debye spectrum with the same mean frequency, and can lie far from the usual one, which rests on the sound waves.", "The dispersion's lines are in the reciprocal axes of the conventional cell, and run from Γ up to the wave that doubles the primitive cell. A point with * is interpolated, which is least sure for the lowest branches, and can make a real mode imaginary. At ζ = 0 the longitudinal modes have their shift for that direction.", "Wavevectors q are in the reciprocal axes of the conventional cell. After ≡ comes the shortest equivalent one.", "The values leave out spin–orbit coupling.", "The remaining notes are on the crystal's structure and ground state.", "The gap in r²SCAN is typically 20 to 30% too narrow, by our tests."], "caution": "The crystal's structure or ground state is in some doubt; see the notes after the results.", "structure": {"cell": {"a": 7.422, "b": 10.495, "c": 7.462}, "sites": [["Y", "4a", 0, 0, 0], ["Y", "8g", 0.2343, 0.2656, 0.25], ["Sb", "4b", 0, 0.5, 0], ["O", "4c", 0, 0.1376, 0.25], ["O", "4c", 0, 0.4322, 0.25], ["O", "4c", 0, 0.8703, 0.25], ["O", "16h", 0.1959, 0.3755, 0.5299]], "relaxed_in": "r²SCAN", "starting_structure": "a calculated one from the Materials Project"}, "values": {"has_imaginary_modes": false, "highest_frequency_cm-1": 798, "optical_frequencies_at_gamma_cm-1": [50, 56, 110, 115, 120, 137, 149, 154, 155, 164, 165, 169, 176, 176, 193, 197, 210, 222, 228, 230, 239, 241, 243, 257, 275, 281, 292, 306, 314, 315, 326, 336, 341, 348, 354, 356, 369, 374, 380, 380, 382, 385, 408, 436, 455, 460, 471, 478, 480, 497, 510, 528, 536, 600, 614, 636, 646, 652, 672, 680, 726, 745, 798], "frequencies_at_zone_boundary_cm-1": {"q = (1, 0, 0) ≡ (0, 1, 0)": [44, 51, 72, 99, 120, 124, 126, 128, 134, 134, 135, 145, 151, 162, 169, 172, 182, 183, 190, 199, 219, 222, 222, 242, 250, 260, 280, 290, 292, 293, 295, 300, 305, 328, 336, 346, 352, 357, 372, 376, 378, 382, 386, 388, 403, 419, 420, 447, 447, 462, 484, 506, 509, 523, 549, 556, 567, 607, 626, 634, 682, 718, 724, 733, 748, 791], "q = (1, 0, 1/2) ≡ (0, 1, 1/2)": [52, 52, 103, 103, 123, 123, 128, 128, 130, 130, 149, 149, 160, 160, 174, 174, 176, 176, 211, 211, 217, 217, 238, 238, 254, 254, 264, 264, 281, 281, 298, 298, 326, 326, 343, 343, 346, 346, 373, 373, 380, 380, 402, 402, 405, 405, 432, 432, 446, 446, 503, 503, 520, 520, 533, 533, 603, 603, 653, 653, 678, 678, 705, 705, 788, 788], "q = (0, 0, 1/2)": [54, 54, 92, 92, 92, 92, 125, 125, 142, 142, 151, 151, 162, 162, 182, 182, 195, 195, 203, 203, 203, 203, 226, 226, 250, 250, 262, 262, 273, 273, 321, 321, 344, 344, 349, 349, 349, 349, 366, 366, 377, 377, 401, 401, 407, 407, 444, 444, 476, 476, 507, 507, 512, 512, 518, 518, 639, 639, 647, 647, 673, 673, 676, 676, 792, 792], "q = (1/2, 1/2, 0)": [64, 72, 83, 91, 91, 100, 110, 133, 136, 138, 151, 151, 155, 156, 160, 169, 180, 189, 207, 208, 225, 228, 232, 239, 252, 265, 275, 284, 293, 296, 297, 305, 307, 314, 324, 339, 348, 357, 365, 374, 376, 377, 389, 398, 408, 428, 432, 439, 443, 466, 483, 507, 516, 526, 551, 562, 587, 608, 627, 659, 668, 676, 729, 734, 746, 794], "q = (1/2, 1/2, 1/2)": [80, 80, 90, 90, 109, 109, 116, 116, 130, 130, 155, 155, 162, 162, 183, 183, 192, 192, 207, 207, 226, 226, 231, 231, 239, 239, 267, 267, 281, 281, 306, 306, 321, 321, 338, 338, 341, 341, 372, 372, 379, 379, 406, 406, 412, 412, 433, 433, 446, 446, 505, 505, 522, 522, 540, 540, 616, 616, 655, 655, 667, 667, 702, 702, 788, 788]}, "dispersion_cm-1": {"(ζ, 0, 0)": {"ζ = 0": [0, 0, 0, 50, 94, 110, 115, 120, 137, 149, 154, 155, 164, 169, 171, 176, 177, 193, 210, 222, 228, 230, 238, 239, 241, 243, 257, 275, 281, 293, 306, 314, 315, 326, 336, 341, 348, 356, 362, 369, 374, 380, 381, 382, 408, 436, 455, 460, 466, 471, 478, 497, 503, 510, 536, 586, 599, 614, 636, 646, 652, 680, 726, 727, 745, 798], "ζ = 1/2*": [57, 83, 86, 87, 95, 101, 116, 121, 130, 144, 144, 145, 148, 158, 171, 173, 174, 196, 210, 215, 224, 228, 231, 245, 253, 260, 274, 278, 288, 289, 289, 299, 307, 331, 338, 344, 351, 351, 364, 369, 372, 378, 383, 387, 419, 430, 434, 437, 448, 462, 483, 507, 508, 526, 548, 571, 584, 613, 625, 635, 675, 700, 723, 731, 746, 794], "ζ = 1": [44, 51, 72, 99, 120, 124, 126, 128, 134, 134, 135, 145, 151, 162, 169, 172, 182, 183, 190, 199, 219, 222, 222, 242, 250, 260, 280, 290, 292, 293, 295, 300, 305, 328, 336, 346, 352, 357, 372, 376, 378, 382, 386, 388, 403, 419, 420, 447, 447, 462, 484, 506, 509, 523, 549, 556, 567, 607, 626, 634, 682, 718, 724, 733, 748, 791]}, "(0, ζ, 0)": {"ζ = 0": [0, 0, 0, 50, 56, 110, 120, 120, 137, 149, 154, 155, 164, 165, 169, 176, 177, 193, 197, 222, 226, 230, 234, 239, 241, 243, 257, 281, 281, 292, 306, 314, 324, 336, 341, 348, 354, 356, 369, 374, 380, 381, 382, 385, 400, 408, 455, 457, 471, 478, 480, 488, 497, 528, 536, 553, 599, 614, 636, 652, 672, 680, 724, 726, 745, 798], "ζ = 1/2*": [47, 53, 66, 72, 109, 109, 112, 122, 137, 141, 146, 148, 155, 163, 170, 170, 170, 179, 198, 209, 213, 216, 238, 241, 246, 265, 278, 286, 292, 294, 295, 309, 315, 325, 341, 349, 351, 362, 369, 372, 381, 381, 381, 383, 401, 412, 441, 455, 459, 464, 478, 496, 508, 539, 540, 549, 586, 603, 635, 639, 672, 711, 720, 730, 746, 794], "ζ = 1": [44, 51, 72, 99, 120, 124, 126, 128, 134, 134, 135, 145, 151, 162, 169, 172, 182, 183, 190, 199, 219, 222, 222, 242, 250, 260, 280, 290, 292, 293, 295, 300, 305, 328, 336, 346, 352, 357, 372, 376, 378, 382, 386, 388, 403, 419, 420, 447, 447, 462, 484, 506, 509, 523, 549, 556, 567, 607, 626, 634, 682, 718, 724, 733, 748, 791]}, "(0, 0, ζ)": {"ζ = 0": [0, 0, 0, 50, 56, 114, 115, 120, 137, 149, 155, 155, 165, 165, 169, 177, 177, 193, 197, 210, 222, 228, 230, 239, 241, 246, 257, 275, 292, 306, 314, 315, 326, 334, 336, 341, 354, 356, 358, 369, 380, 381, 382, 385, 408, 436, 455, 460, 471, 478, 480, 497, 510, 520, 528, 536, 614, 636, 646, 649, 652, 672, 680, 726, 772, 798], "ζ = 1/4*": [43, 47, 53, 62, 81, 117, 118, 120, 135, 138, 146, 155, 165, 166, 175, 184, 193, 195, 199, 201, 213, 215, 222, 240, 244, 250, 254, 265, 283, 296, 315, 320, 335, 338, 342, 343, 353, 356, 361, 372, 374, 380, 387, 390, 407, 432, 442, 451, 477, 479, 493, 499, 511, 518, 520, 531, 623, 645, 648, 649, 650, 672, 677, 708, 782, 797], "ζ = 1/2": [54, 54, 92, 92, 92, 92, 125, 125, 142, 142, 151, 151, 162, 162, 182, 182, 195, 195, 203, 203, 203, 203, 226, 226, 250, 250, 262, 262, 273, 273, 321, 321, 344, 344, 349, 349, 349, 349, 366, 366, 377, 377, 401, 401, 407, 407, 444, 444, 476, 476, 507, 507, 512, 512, 518, 518, 639, 639, 647, 647, 673, 673, 676, 676, 792, 792]}}, "density_of_states": {"bin_width_cm-1": 40, "percent_of_modes": [0, 4, 7, 9, 8, 8, 7, 7, 7, 9, 6, 4, 5, 4, 1, 3, 3, 3, 1, 3]}, "mean_frequency_cm-1": 345, "mean_frequency_by_element_cm-1": {"Y": 181, "Sb": 251, "O": 429}, "debye_temperature_of_the_mean_frequency_K": 663, "widest_gap_cm-1": 11, "branch_groups": [{"branches": 64, "range_cm-1": [0, 734], "kinetic_energy_percent": {"O": 63, "Y": 28}}, {"branches": 2, "range_cm-1": [745, 798], "kinetic_energy_percent": {"O": 97}}], "zero_point_energy_meV_per_atom": 64.2, "vibrational_free_energy_meV_per_atom": {"50 K": 64, "100 K": 63, "200 K": 53, "298 K": 37, "600 K": -51, "1000 K": -224}, "vibrational_entropy_J_per_K_mol_atoms": {"50 K": 1.2, "100 K": 4.8, "200 K": 12.9, "298 K": 19.9, "600 K": 35.0, "1000 K": 47.2}, "isochoric_heat_capacity_J_per_K_mol_atoms": {"50 K": 2.8, "100 K": 8.0, "200 K": 15.5, "298 K": 19.4, "600 K": 23.2, "1000 K": 24.3}, "isochoric_specific_heat_at_298_K_J_per_g_K": 0.426, "mean_on_site_force_constant_N_per_m": {"Y": 215, "Sb": 619, "O": 203}, "rms_displacement_along_one_axis_at_298_K_Å": {"Y": 0.073, "Sb": 0.05, "O": 0.083}, "rms_displacement_along_one_axis_at_0_K_Å": {"Y": 0.037, "Sb": 0.027, "O": 0.056}, "rms_displacement_by_axis_at_298_K_Å": {"Y": {"a": 0.086, "b": 0.066, "c": 0.064}, "Sb": {"a": 0.053, "b": 0.049, "c": 0.047}, "O": {"a": 0.091, "b": 0.082, "c": 0.074}}}, "ground_state": {"method": "r²SCAN", "program": "dft", "energy_above_hull_meV_per_atom": 0, "magnetic_order": "none"}, "notes_on_the_results": {"notes": ["The optical frequencies at Γ are without the shift of the longitudinal modes, which takes none above the highest.", "The zone's boundary is listed only where a wave doubles the cell. The softest mode there has 91% of its kinetic energy on Y, and moves the atoms mostly along a. Y moves furthest.", "The remaining notes are on the crystal's structure and ground state.", "Learned potentials relaxed some other structures of this formula and put them higher, and DFT didn't calculate them, so one may still be lower."]}, "run_times": {"this_property": ["r²SCAN single point (22 atoms, 4×4×4 k-mesh): 23 s on 4 vCPUs (AMD EPYC).", "r²SCAN single point, 92 runs: from 11 s (22 atoms, 4×4×4 k-mesh) to 34 s (44 atoms, 32 k-points) on 16 vCPUs, summing to 36 min.", "r²SCAN DFPT permittivity and Born charges with their ground state (22 atoms, 36 k-points, further k-points of its own for the field's response): 16 s on 16 vCPUs (Intel Xeon).", "phonopy, phonon spectrum and thermal properties from given force constants (22 atoms): 5 s on 4 vCPUs (AMD EPYC).", "phonopy, phonon density of states from given force constants (22 atoms): 3 s on 4 vCPUs (AMD EPYC).", "phonopy, phonon dispersion from given force constants (22 atoms): 2 s on 4 vCPUs (AMD EPYC).", "Together these used 9.6 vCPU-hours."]}}